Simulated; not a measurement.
{"material": "amorphous Ge₄₇S₂₉Te₂₄", "nominal_atomic_percent": {"Ge": 47.0, "S": 29.0, "Te": 24.0}, "how_its_cells_were_made": "A learned potential (a NEP) cooled 6 melts of about 100 atoms (starting temperature 1200 K) at 0.7 to 2.1 K/ps, under 0.3 GPa, and another, PET-MAD, annealed them. VASP, in r²SCAN+rVV10 without spin, then relaxed each glass's atoms and volume at 0 K. The melts were cooled under a load, which was chosen to bring six trial glasses near their measured densities. So fast a quench leaves more disorder than a real glass has, and the composition may really crystallise or unmix.", "cell": "Number 1 of 6. One cell's values scatter about the glass's.", "atoms_in_the_cell": {"Ge": 47, "S": 29, "Te": 24}, "structure": {"method": "A learned potential's quench, last relaxed in r²SCAN+rVV10 by our DFT code.", "cubic_cell_side_angstrom": 13.939, "positions_angstrom": {"Ge": [[13.48, 9.21, 9.59], [3.73, 13.48, 3.63], [10.64, 6.25, 9.36], [12.72, 1.82, 1.92], [12.47, 1.96, 8.63], [11.4, 9.66, 4.71], [9.61, 8.44, 2.03], [9.07, 9.79, 10.26], [2.54, 7.3, 4.99], [2.88, 7.3, 12.52], [2.38, 13.91, 8.22], [7.89, 0.2, 2.6], [5.38, 5.6, 11.87], [0.75, 8.05, 2.16], [7.24, 0.61, 9.39], [10.54, 4.68, 7.36], [5.86, 2.26, 3.95], [10.68, 1.27, 0.2], [5.83, 5.57, 4.61], [1.59, 1.74, 0.47], [6.24, 10.9, 4.26], [4.6, 8.24, 10.88], [13.65, 3.38, 11.67], [8.82, 7.01, 12.68], [12.24, 6.24, 13.64], [13.21, 12.27, 0.18], [9.5, 5.3, 5.09], [1.79, 13.77, 2.05], [2.07, 13.21, 12.27], [4.27, 7.2, 8.26], [4.27, 2.51, 10.1], [9.02, 3.57, 2.65], [5.64, 11.57, 10.32], [8.01, 3.52, 10.69], [1.29, 4.24, 1.07], [11.77, 13.32, 9.73], [1.92, 6.11, 10.46], [6.28, 8.73, 5.63], [4.62, 11.66, 0.68], [12.63, 12.59, 7.37], [12.53, 4.4, 4.35], [5.85, 8.99, 12.87], [8.56, 12.86, 7.93], [4.44, 13.68, 6.02], [10.69, 1.03, 11.56], [9.95, 12.14, 2.54], [13.77, 9.29, 5.24]], "S": [[4.46, 9.38, 0.62], [8.05, 1.89, 4.31], [5.67, 4.18, 2.85], [13.09, 3.97, 0.0], [0.87, 9.97, 3.37], [5.99, 7.51, 3.61], [13.94, 0.48, 13.08], [6.52, 2.7, 8.85], [6.6, 12.89, 5.3], [9.78, 12.16, 9.84], [6.41, 3.67, 12.38], [5.32, 0.75, 2.36], [1.98, 7.36, 8.63], [2.16, 12.04, 0.57], [2.63, 7.0, 2.77], [8.35, 1.15, 11.4], [4.22, 11.32, 3.13], [11.33, 10.08, 2.46], [3.9, 4.92, 9.96], [5.22, 13.75, 10.16], [6.99, 7.33, 13.91], [11.13, 2.62, 3.47], [0.38, 7.17, 5.63], [8.48, 1.81, 0.96], [2.61, 2.19, 8.45], [3.75, 5.54, 13.55], [11.47, 3.0, 10.75], [7.4, 5.1, 6.12], [4.75, 2.03, 5.81]], "Te": [[12.43, 6.71, 2.49], [7.28, 11.14, 12.35], [0.78, 8.5, 13.5], [3.62, 5.18, 6.03], [3.29, 10.59, 10.68], [10.49, 8.95, 12.92], [3.64, 9.33, 6.23], [13.1, 5.98, 10.76], [0.25, 0.53, 6.48], [9.37, 8.09, 5.03], [8.06, 6.77, 10.17], [10.62, 11.89, 5.81], [6.95, 10.63, 8.25], [10.42, 12.54, 13.85], [13.27, 13.19, 2.88], [13.13, 4.29, 7.25], [13.39, 11.63, 10.91], [10.01, 2.08, 7.54], [3.67, 1.34, 12.98], [11.08, 8.69, 8.35], [9.88, 4.88, 13.63], [0.86, 3.23, 3.62], [7.75, 10.62, 2.04], [0.52, 10.68, 7.41]]}}, "density": {"method": "The volume that VASP's r²SCAN+rVV10 gave after the learned potential's quench.", "known_error": "It was about 4% under the measured density in 32 chalcogenide glasses and films.", "g_per_cm3": 4.54}, "thermal_conductivity": {"method": "Calculated by the harmonic theory of Allen and Feldman, in r²SCAN+rVV10 without spin, by our plane-wave PAW DFT code. That relaxed the cell's atoms again at its volume, to 0.003 eV/Å, and found its force constants by perturbation theory, at 300 eV and Γ. They were interpolated to 4×4×4 wavevectors. The long-ranged forces of the Born charges are left out in this cell, where the filled and empty levels at that k-point, which may be a defect's, lie within 0.5 eV, and the levels there are smeared by 0.05 eV. A mode's diffusivity sums its couplings to the others by the heat flux, and we gave that sum's delta function a Gaussian's standard deviation of 0.44 meV, which is four spacings of the lower half of the modes. The modes have Bose–Einstein statistics, and the structure is frozen at every temperature. Anharmonicity, the long free paths of sound waves, any electrons' heat and a film's interfaces are left out.", "known_error": "It usually reads low, and it failed its check on changes. For about 35 chalcogenide glasses and films at room temperature, it gave a median of about 0.75 of the measured value, and 0.6 to 1.15 for eight in ten. Most bulk selenides read about 0.7, as did Ge₂Sb₂Te₅, the best-measured film, while one laboratory's films and two Te-rich glasses mostly read high. It followed the changes among bulk Ge–Ga–Se glasses, but among like tellurides it did worse than assuming none. Other temperatures are unchecked, and many such glasses soften or crystallise below 600 K.", "at_300_k_w_per_m_k": 0.191, "along_x_y_and_z_at_300_k_w_per_m_k": [0.189, 0.204, 0.179], "by_temperature_w_per_m_k": {"100 K": 0.171, "150 K": 0.182, "200 K": 0.187, "250 K": 0.189, "300 K": 0.191, "400 K": 0.192, "500 K": 0.193, "600 K": 0.193}}, "notes_on_the_results": {"remarks": ["1 of the 6 melts showed Bragg peaks at first, and ended amorphous only when cooled again, faster."]}, "run_times": ["r²SCAN+rVV10 relaxation, perturbation theory and Allen–Feldman sums in our DFT code (100 atoms): 773 s on 16 vCPUs (AMD EPYC)."]}